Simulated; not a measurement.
{"formula": "RhAs2", "space_group": "P2_1/c", "property": "point defect", "of": {"defect": "N on As's site", "site": ["As", "4e", 0.1614, 0.1291, 0.8182]}, "method": {"name": "HSE06 supercell at one k-point, with the atoms held where r²SCAN left them after a search in PBEsol, and corrected for its size", "program": "VASP 6.6.1, with our DFT code for the band gap and the permittivities, and pydefect 0.10.1 for the correction", "known_error": "This sort of defect wasn't checked systematically, but donors' levels deeper than 0.1 eV were 0.3 eV from measured ones on average, and anion vacancies' 0.5 eV."}, "notes": ["An electron that might trap itself beside it wasn't sought. Only the nearest neighbours are listed, so longer bonds may be left out."], "caution": "Some of these results are doubtful; see the notes after them.", "values": {"host_band_gap_eV": 0.72, "stable_charges": [0], "transition_levels": []}, "structure": {"cell": {"a": 6.092, "b": 6.106, "c": 6.178, "beta": 114.17}, "sites": [["Rh", "4e", 0.2278, 0.0009, 0.2114], ["As", "4e", 0.1614, 0.1291, 0.8182], ["As", "4e", 0.3434, 0.6274, 0.1311]], "relaxed_in": "r²SCAN", "starting_structure": "a calculated one from the Materials Project"}, "ground_state": {"method": "r²SCAN", "program": "our DFT code", "energy_above_hull_meV_per_atom": 0, "magnetic_order": "none"}, "notes_on_the_results": {"notes": ["Charges from +2 to −2 were calculated, in a supercell of 72 atoms whose images lie 11.3 Å apart. There, at one mean-value k-point, away from Γ, VASP relaxed 14 defect structures with PBEsol, and then, with r²SCAN, the best at each charge that the defect held. A relaxation stops, often at its first step in the second functional, once it is predicted to gain under 4 meV more in the first or 8 meV in the second, and that gain is counted. One that runs out of steps may have up to 50 meV left. The size correction (after Kumagai and Oba) uses a static permittivity of 28 to 30 by axis, from our DFT code's perturbation theory with r²SCAN. That functional gives this crystal a direct gap of only 0.54 eV, so the permittivity is a rough one, from a coarse k-mesh that avoids the points of high symmetry. Of two sites it is on the one that is lowest at a charge of 0, by 0.48 eV in PBEsol. Its other charges were started only there, and on another site its levels may differ.", "VASP then ran HSE06 on two of the defect's structures and on the perfect cell, with the atoms held. Those are the states that were stable in r²SCAN or might become so, and the hybrid hasn't tested any other charge. The valence-band top is the perfect cell's highest level, moved by r²SCAN's step from its k-point to the true top, and the gap of 0.7 eV is HSE06's by our DFT code.", "The defect is neutral at every Fermi level, with no level found in the gap. No positive state was found to be stable in the gap (though the crossing (+2/0) lies only 0.07 eV inside the valence band). No negative state was found to be stable in the gap.", "Counting from the valence-band top, the study from r²SCAN's energies, in the same gap, has no level in the gap.", "At a charge of 0, it has 1 As at 2.02 Å and 3 Rh at 2.19 to 2.43 Å, where As had 3 Rh at 2.43 Å and 1 As at 2.46 Å.", "The remaining notes are on the crystal's structure and ground state.", "An estimate puts this formula's other structure higher. It rests on a stored DFT result in ABINIT's r²SCAN, shifted by a fit to the scale of our DFT code's r²SCAN. Only the shift depends on a structure that a learned potential relaxed.", "In r²SCAN, a gap as narrow as this crystal's is often half the real one, or less."]}, "run_times": {"this_property": ["Our DFT code, r²SCAN single point (12 atoms, 48 k-points): 6 s on 4 vCPUs (AMD EPYC).", "Our DFT code, HSE06 single point with band energies (12 atoms, 72 k-points, bands at 7 k-points): 2.9 min on 16 vCPUs (AMD EPYC).", "Our DFT code, r²SCAN single point with band energies (12 atoms, 96 k-points, bands at 4 k-points): 9 s on 4 vCPUs (AMD EPYC).", "Our DFT code, r²SCAN DFPT permittivity and Born charges with their ground state (12 atoms, 40 k-points): 3.3 min on 16 vCPUs (AMD EPYC).", "Our DFT code, r²SCAN DFPT Γ-point phonons with their ground state (12 atoms, 40 k-points): 11 min on 16 vCPUs (AMD EPYC).", "pydefect, finite-size charge corrections, 14 runs: 2 to 3 s each on 4 vCPUs (AMD EPYC), summing to 35 s.", "Its runs, timed or not, include those on the perfect crystal, and the semilocal search for the defect's structures."]}}